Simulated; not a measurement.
{"formula": "NbO2I", "space_group": "Pnma", "property": "electric field gradients and quadrupole couplings", "method": {"name": "r²SCAN+rVV10", "program": "dft", "known_error": "In our tests on 74 crystals, 83 quadrupole couplings of various elements lay typically 10% from the measured ones, and within 25% four times in five, though small ones can be far off."}, "notes": ["The gradients are for atoms at rest. Vzz is the tensor's principal value of largest size. A coupling is the size of eQVzz/h, for the isotope's tabulated quadrupole moment Q (Stone, IAEA, INDC(NDS)-0833, 2021). A site's number counts its element's sites in the structure's order.", "Spin–orbit coupling is left out, which can move the gradients at and beside I. In our tests it moved some heavy elements' by next to nothing, and Bi's in Bi₂Se₃ by over half.", "The remaining notes are on the crystal's structure and ground state.", "The gap in r²SCAN+rVV10 is typically 20 to 30% too narrow, by our tests."], "caution": "Some of these results are doubtful; see the notes after them.", "structure": {"cell": {"a": 20.953, "b": 3.763, "c": 3.917}, "sites": [["Nb", "4c", 0.0662, 0.25, 0.0473], ["O", "4c", 0.0723, 0.25, 0.5041], ["O", "4c", 0.4679, 0.25, 0.4948], ["I", "4c", 0.3251, 0.25, 0.4984]], "relaxed_in": "r²SCAN+rVV10", "starting_structure": "a calculated one from the Materials Project"}, "values": {"sites": {"Nb": {"Vzz_1e21_V_per_m2": -14.1, "asymmetry": 0.93, "isotope": "93Nb", "quadrupole_coupling_size_MHz": 109, "highest_NQR_line_MHz": 16.8}, "O1": {"Vzz_1e21_V_per_m2": 1.37, "asymmetry": 0.66, "isotope": "17O", "quadrupole_coupling_size_MHz": 0.848, "highest_NQR_line_MHz": 0.237}, "O2": {"Vzz_1e21_V_per_m2": -3.99, "asymmetry": 0.44, "isotope": "17O", "quadrupole_coupling_size_MHz": 2.47, "highest_NQR_line_MHz": 0.716}, "I": {"Vzz_1e21_V_per_m2": -37.9, "asymmetry": 0.08, "Vzz_axis": "along c", "isotope": "127I", "quadrupole_coupling_size_MHz": 630, "highest_NQR_line_MHz": 189}}}, "ground_state": {"method": "r²SCAN+rVV10", "program": "dft", "energy_above_hull_meV_per_atom": 0, "magnetic_order": "none"}, "notes_on_the_results": {"notes": ["Among the atoms of I, Vzz lies along 2 different directions.", "By Löwdin's projections, I's p orbital along the axis of Vzz holds 1.89 electrons, and the two across it 1.65 each on average. These counts move charge from anions to cations, so they compare only between sites with like neighbours, and to about 0.03 electron. In our tests such counts followed large changes of a gradient, but not always those of about 10%.", "Where the asymmetry is near 1, Vzz's sign and axis say little."]}, "run_times": {"this_property": ["r²SCAN+rVV10 single point with electric field gradients (16 atoms, 128 k-points): 28 s on 4 vCPUs (AMD EPYC).", "r²SCAN+rVV10 single point (16 atoms, 128 k-points): 39 s on 4 vCPUs (AMD EPYC).", "Together these used 4.5 vCPU-minutes."]}}